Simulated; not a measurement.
{"formula": "ScPd5S", "space_group": "P4/mmm", "property": "electric field gradients and quadrupole couplings", "method": {"name": "r²SCAN", "program": "dft", "known_error": "In our tests on 74 crystals, 83 quadrupole couplings of various elements lay typically 10% from the measured ones, and within 25% four times in five, though small ones can be far off."}, "notes": ["The gradients are for atoms at rest. Vzz is the tensor's principal value of largest size. A coupling is the size of eQVzz/h, for the isotope's tabulated quadrupole moment Q (Stone, IAEA, INDC(NDS)-0833, 2021). A site's number counts its element's sites in the structure's order."], "caution": "Some of these results are doubtful; see the notes after them.", "values": {"sites": {"Sc": {"Vzz_1e21_V_per_m2": -0.05, "asymmetry": 0.0, "Vzz_axis": "along c", "isotope": "45Sc", "quadrupole_coupling_size_MHz": 0.246, "highest_NQR_line_MHz": 0.053}, "Pd1": {"Vzz_1e21_V_per_m2": null}, "Pd2": {"Vzz_1e21_V_per_m2": null}, "S": {"Vzz_1e21_V_per_m2": 3.19, "asymmetry": 0.0, "isotope": "33S", "quadrupole_coupling_size_MHz": 5.36, "highest_NQR_line_MHz": 2.68}}}, "structure": {"cell": {"a": 3.989, "c": 6.898}, "sites": [["Sc", "1a", 0, 0, 0], ["Pd", "1c", 0.5, 0.5, 0], ["Pd", "4i", 0, 0.5, 0.2862], ["S", "1d", 0.5, 0.5, 0.5]], "relaxed_in": "r²SCAN", "starting_structure": "a calculated one, made by putting other elements into a structure from the Materials Project or the Crystallography Open Database and relaxing it with the learned potential PET-OMat"}, "ground_state": {"method": "r²SCAN", "program": "dft", "energy_above_hull_meV_per_atom": 71, "magnetic_order": "none"}, "notes_on_the_results": {"notes": ["In 10²¹ V/m², Vzz comes out as −4.18 (asymmetry 0.00) at Pd1 and +2.04 (asymmetry 0.19) at Pd2. That isn't given as a value, since it's what is left of large parts that cancel, on which our codes have disagreed.", "At S, a coarser mesh of k-points may change the gradient by up to a quarter, or by 0.04 × 10²¹ V/m² where it is small."]}, "run_times": {"this_property": ["r²SCAN single point with electric field gradients (7 atoms, 3,584 k-points): 15 s on 16 vCPUs (AMD EPYC).", "r²SCAN single point with electric field gradients (7 atoms, 1,690 k-points): 21 s on 4 vCPUs (AMD EPYC).", "Together these used 5.4 vCPU-minutes."]}}